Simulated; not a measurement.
{"formula": "BaPtCl6", "space_group": "C2/c", "property": "point defect", "of": {"defect": "Na on Ba's site"}, "method": {"name": "HSE06 supercell at one k-point, with the atoms held where r²SCAN+rVV10 left them after a search in PBEsol, and corrected for its size", "program": "VASP 6.6.1, with our DFT code for the band gap and the permittivities, and pydefect 0.10.1 for the correction", "known_error": "Only two deep acceptors' levels were checked, which were 0.06 and 0.13 eV deeper than measured; it binds localised holes less deeply than our study in r²SCAN, by up to 2 eV in the widest gaps."}, "notes": ["Charges from +1 to −1 were calculated, in a supercell of 48 atoms whose images lie 9.6 Å apart. There, at one mean-value k-point, away from Γ, VASP relaxed nine defect structures with PBEsol, and then, with r²SCAN+rVV10, the best at each charge that the defect held. A relaxation stops, often at its first step in the second functional, once it is predicted to gain under 4 meV more in the first or 8 meV in the second, and that gain is counted. One that runs out of steps may have up to 50 meV left. The size correction (after Kumagai and Oba) uses a static permittivity of 5.9 to 6.4 by axis.", "Only the nearest neighbours are listed, so longer bonds may be left out.", "In such a compound of Pt, HSE06's gap may be too wide as well as too narrow, and the levels' depths err with it.", "The remaining notes are on the crystal's structure and ground state.", "In our tests on compounds of Rh, Ir, Pd, Pt or Au with oxygen or a halogen, the gap in r²SCAN+rVV10 was typically 30 to 50% narrower than HSE06's, which may itself be too wide."], "structure": {"cell": {"a": 9.588, "b": 8.689, "c": 10.304, "beta": 91.22}, "sites": [["Ba", "4e", 0, 0.5278, 0.25], ["Pt", "4c", 0.25, 0.25, 0], ["Cl", "8f", 0.0179, 0.1943, 0.9463], ["Cl", "8f", 0.1977, 0.4883, 0.5032], ["Cl", "8f", 0.2023, 0.2273, 0.2206]], "relaxed_in": "r²SCAN+rVV10", "starting_structure": "a guess, made by putting other elements into another crystal's structure, and relaxing or resizing it with learned potentials"}, "values": {"host_band_gap_eV": 3.1, "stable_charges": [0, -1], "further_charges_may_be_stable": true, "transition_levels": [{"charges": "0/-1", "above_valence_band_eV": 0.66, "below_conduction_band_eV": 2.44}]}, "ground_state": {"method": "r²SCAN+rVV10", "program": "our DFT code", "energy_above_hull_meV_per_atom": 0, "magnetic_order": "none"}, "notes_on_the_results": {"notes": ["VASP then ran HSE06 on two of the defect's structures and on the perfect cell, with the atoms held. Those are the states that were stable in r²SCAN or might become so, and the hybrid hasn't tested any other charge. The valence-band top is the perfect cell's highest level, moved by r²SCAN's step from its k-point to the true top, and the gap of 3.1 eV is HSE06's by our DFT code. These values leave out spin–orbit coupling, which narrows the ground state's gap by 0.04 eV.", "As the Fermi level rises through the gap, the defect's charge goes from 0 to −1. (0/−1) lies 0.66 eV above the valence-band top and 2.44 eV below the conduction-band bottom. No positive state was found to be stable in the gap (but no starting structure put a second hole into the first one's distortion).", "Counting from the valence-band top, the study from r²SCAN+rVV10's energies, in the same gap, has (0/−1) at 1.06 eV. That study's energy at a charge of 0 isn't plain r²SCAN's, whose self-interaction tends to spread a carrier. The trapped hole's energy is taken from its orbital, as calculated in the same structure without that carrier.", "At a charge of −1, it has 8 Cl at 2.88 to 3.28 Å, where Ba had 10 Cl at 3.15 to 3.35 Å (of which 2 Cl are now 3.54 Å away), and lies 0.3 Å off the site. At a charge of 0, with one unpaired electron and 78% of the atoms' spin on two Cl, it has 7 Cl at 2.84 to 3.34 Å, where Ba had 10 Cl at 3.15 to 3.35 Å (of which 3 Cl are now 3.52 to 3.84 Å away), and lies 0.5 Å off the site.", "With self-interaction taken out, the study in r²SCAN traps a hole 1.06 eV from the valence-band top, at a charge of 0. Methods can differ by half an eV or more on such a carrier, even on one structure.", "The remaining notes are on the crystal's structure and ground state.", "An estimate puts this formula's other structure higher. It rests on a stored DFT result in our DFT code's r²SCAN+D3, shifted by a fit to the scale of our DFT code's r²SCAN+rVV10. Only the shift depends on a structure that a learned potential relaxed."]}, "run_times": {"this_property": ["Our DFT code, r²SCAN single point (16 atoms, 24 k-points): 9 s on 4 vCPUs (Intel Xeon).", "Our DFT code, r²SCAN single point (16 atoms, 96 k-points): 14 s on 16 vCPUs (Intel Xeon).", "Our DFT code, r²SCAN single point with band energies (16 atoms, 24 k-points, bands at 42 k-points): 14 s on 16 vCPUs (Intel Xeon).", "Our DFT code, r²SCAN single point with band energies, 2 runs (16 atoms): 16 s (24 k-points, bands at 5 k-points) and 18 s (48 k-points, bands at 4 k-points) on 4 vCPUs (Intel Xeon).", "Our DFT code, HSE06 single point with band energies (16 atoms, 30 k-points, bands at 1 k-point): 2.7 min on 16 vCPUs (Intel Xeon).", "Our DFT code, r²SCAN DFPT Γ-point phonons, permittivity and Born charges with their ground state (16 atoms, 36 k-points, further k-points of its own for the field's response): 1.7 min on 16 vCPUs (Intel Xeon).", "pydefect, finite-size charge corrections, 19 runs: 2 to 5 s each on 4 vCPUs, summing to 54 s.", "Its runs, timed or not, include those on the perfect crystal, and the semilocal search for the defect's structures."]}}